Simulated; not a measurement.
{"what": "Modifying a surface, as before an etch: O replaced by 2 F, on a rearranged form of bare monoclinic HfO₂(001)", "coverage": "9 exchanges in the cell, which is 8.5 per nm², or 9/4 for each (1×1) cell of the unreconstructed face", "series": "The coverage changes, through 1, 3, 6, 9 and 12 in the cell.", "method": "Plane-wave PAW DFT in our DFT code, with a smooth cutoff centred on 570 eV, a Γ-centred 2×2 mesh, a dipole correction, and Gaussian smearing of 0.02 eV, extrapolated to zero. Slabs and gases were relaxed in r²SCAN+rVV10. RPBE, rev-vdW-DF2 and HSE06 are single points on the r²SCAN+rVV10 structures and lattice, and of those only rev-vdW-DF2 has dispersion. The cell keeps the untreated lattice, so a modified layer can be strained. Energies have no zero-point, thermal or spin–orbit terms, and none is a barrier. Each slab's energy had a search for lower electronic states, spin-polarised ones included (a lighter one in HSE06). Each gas is the lowest of a few shapes, in each functional's own lowest spin, which needn't be the measured ground state.", "starting_surface": "Hf₃₂O₆₄, over 105.5 Å². The slab was cut from the bulk crystal, with 4 trilayers, of which the lowest is held. Its back is bare and relaxed. All that, and any count in its name, describes the surface as it was first made. A further search with nothing added, on learned potentials and then in DFT, found a rearranged form, which is the start here. Its energy against the first, in eV a cell, is -0.35 in r²SCAN+rVV10, -0.07 in RPBE and -0.15 in rev-vdW-DF2. Back bonds broken: 2 Hf–O. New ones: 2 Hf–O. A real surface needn't have this form.", "search": "Basin hopping with short anneals, on the learned potentials PET-MAD-XS and PET-MAD-S (1.6), which have no spin, tried 14,889 structures, with the added atoms on the surface, in its bonds and beneath it. From the lowest, 200 more were tried on another learned potential. The lowest from a search that began on the surface as it was first made was a start and a candidate too. The lowest structures on like materials and at a neighbouring coverage (after a further search) were also tried here, first on a learned potential. The surface's own atoms could move, but none was added or lost beyond the exchange, which fixes only the net composition. A structure didn't count if a molecule had come off, if two like added atoms had bonded, if one lay among the held atoms, or if it stood over 6 Å above the starting top. DFT calculated 21 of them and relaxed 15, with PET-MAD-S choosing the optimiser's steps. The lowest in this cell needn't be the real surface's form, nor one that it can reach.", "known_errors": "This surface's values haven't been checked against measurements. On elemental metals, r²SCAN+rVV10 overbound 14 measured adatoms by a mean 12% of their bonds (0.41 eV), and RPBE erred by 5%. Against nine measured enthalpies of reactions among main-group gases, the bare electronic energies were off by a mean 2% (0.16 eV) in r²SCAN+rVV10, 8% in RPBE, 5% in rev-vdW-DF2 and 2% in HSE06. Against four of tungsten's fluorides, which also lack spin–orbit coupling, r²SCAN+rVV10 overbound by a mean 7% (0.9 eV). Removal energies haven't been checked against measurements, and aren't etch rates. They can jump by several eV between coverages, with how well the hole heals. Of about 1,600 whose remaining atoms another calculation also reached, a fifth were over 10% lower with the rest in its lowest known form. RPBE's removal energies can be far below the others'. In one test each on Si, TiN and HfO₂, relaxing the slabs in RPBE at its own volume raised them by 1, 5 and 19% (up to 0.65 eV), which closed under a fifth of that difference. A second search, twice as hard and from another seed, ended over 0.05 eV a cell above or below the first in 3 of 78 plain overlayers, and in 33 of 76 rebuilt layers. Those 33 differed by a median 3% of the mean reaction energy (0.04 eV), and four by over 10%. On the same structures and one k-point, VASP differed from our DFT code by a mean 0.7% in both 173 reaction energies (0.01 eV) and 100 removal energies (0.03 eV). Lower structures can still have been missed. A rebuilt layer's shift of levels depends on the structure that its search ended in, which all the methods share. In 76 such layers a second search moved it by a mean 22% (0.24 eV) in r²SCAN+rVV10, and by up to 2 eV, with a change of sign. It moved 78 plain overlayers' shifts by a mean 4%, and seven of those by 0.05 to 0.5 eV.", "lowest_structure_in_r²SCAN+rVV10": "Back bonds broken in the cell, besides those of the atoms that were exchanged: 1. Added atoms that lie beneath a neighbour: 2.", "reaction_energies_eV (negative is downhill)": [{"reaction": "O(surface) + 2 HF(g) → 2 F(surface) + H₂O(g)", "mean_from_the_starting_surface": {"r²SCAN+rVV10": -2.17, "RPBE": -1.48, "rev-vdW-DF2": -1.87, "HSE06": -1.85}, "methods_on_its_sign": "they agree", "mean_from_6_to_9_in_the_cell": {"r²SCAN+rVV10": -1.52, "RPBE": -0.89, "rev-vdW-DF2": -1.26, "HSE06": -1.19}}, {"reaction": "O(surface) + F₂(g) → 2 F(surface) + 1/2 O₂(g)", "mean_from_the_starting_surface": {"r²SCAN+rVV10": -5.31, "RPBE": -4.52, "rev-vdW-DF2": -4.87, "HSE06": -5.05}, "methods_on_its_sign": "they agree"}], "taking_off_an_atom": {"about": "The energy to take one atom of the surface into the gas, alone or with ligands from within 5 Å. PET-MAD-S ranked up to 12 unlike atoms that have enough within that reach, mostly with only their own and the nearest others, and DFT relaxed what the easiest of those left behind. That had no further search, so each value is an upper bound on its reaction's energy in this cell. A lone atom was taken from a modified site. Bonds and moves are net changes, since a like atom can drop into the hole. Only these products were tried.", "from_this_surface": [{"leaves_as": "HfF₄(g)", "its_unpaired_electrons_in_r²SCAN+rVV10": 0, "energy_eV": {"r²SCAN+rVV10": 3.74, "RPBE": 0.46, "rev-vdW-DF2": 2.74, "HSE06": 2.2}, "methods_on_the_sign": "they agree", "bonds_cut": {"Hf–O": 1, "Hf–F": 5}, "its_ligands": "It had 4 of its 4 ligands already.", "atoms_tried": 9, "largest_move_of_the_rest_Å": 0.87}]}, "the_modified_layer": {"about": "All in r²SCAN+rVV10, as means over each group. For the surface's own atoms, two numbers are the values before and after the modification. Bonds are judged by distance. A back bond joins two of the starting surface's atoms, other than H and terminal groups, and counts as broken once it's 25% longer or another atom has gone into it. ICOHP (more negative for a stronger covalent bond, and not a bond energy) and the bond order ICOBI come from our DFT code's own, still provisional projection, and compare only between bonds of the same elements. Bader's charges are left out where their basins are in doubt. Löwdin's depend on the projection, and show only trends.", "added_atoms": [{"atoms": "12 F, bonded to 2 Hf", "height_over_those_Å": 0.89, "Bader_charge_e": -0.74, "Löwdin_charge_e": -0.41, "F–Hf": {"length_Å": 2.082, "range_Å": [2.03, 2.16], "ICOHP_eV": -4.35, "ICOBI": 0.44}}, {"atoms": "4 F, bonded to 1 Hf", "height_over_those_Å": 1.67, "Bader_charge_e": -0.67, "Löwdin_charge_e": -0.4, "F–Hf": {"length_Å": 1.886, "ICOHP_eV": -7.51, "ICOBI": 0.9}}, {"atoms": "1 F, bonded to 3 Hf, with at least one of those over 0.6 Å above it", "height_over_those_Å": 0.35, "Bader_charge_e": -0.8, "Löwdin_charge_e": -0.46, "F–Hf": {"length_Å": 2.268, "range_Å": [2.24, 2.3], "ICOHP_eV": -2.7, "ICOBI": 0.26}}, {"atoms": "1 F, bonded to 2 Hf, with at least one of those over 0.6 Å above it", "height_over_those_Å": -0.61, "Bader_charge_e": -0.79, "Löwdin_charge_e": -0.46, "F–Hf": {"length_Å": 2.161, "range_Å": [2.1, 2.22], "ICOHP_eV": -3.45, "ICOBI": 0.34}}], "lowest_and_highest_added_atom_over_the_starting_top_Å": [-1.59, 1.01], "mean_distance_to_the_nearest_like_added_atom_Å": {"F": 2.52}, "the_surface's_atoms": [{"atoms": "1 Hf, bonded to 1 F of the added atoms", "rise_Å": -0.12, "Bader_charge_e": [2.71, 2.72], "change_of_Löwdin_charge_e": 0.01, "back_bonds_an_atom": {"before": 7.0, "kept": 6.0, "lost_in_the_exchange": 1.0}, "kept_back_bonds": {"to": "O", "length_Å": [2.181, 2.12], "ICOHP_eV": [-4.31, -4.79], "ICOBI": [0.524, 0.57]}}, {"atoms": "2 Hf, bonded to 3 F of the added atoms", "rise_Å": -0.16, "Bader_charge_e": [2.66, 2.81], "change_of_Löwdin_charge_e": 0.17, "back_bonds_an_atom": {"before": 6.0, "kept": 4.0, "lost_in_the_exchange": 2.0}, "kept_back_bonds": {"to": "O", "length_Å": [2.192, 2.111], "ICOHP_eV": [-3.95, -4.7], "ICOBI": [0.464, 0.559]}}, {"atoms": "5 Hf, bonded to 4 F of the added atoms", "rise_Å": 0.09, "Bader_charge_e": [2.65, 2.82], "change_of_Löwdin_charge_e": 0.19, "back_bonds_an_atom": {"before": 5.4, "kept": 3.2, "lost_in_the_exchange": 2.2}, "kept_back_bonds": {"to": "O", "length_Å": [2.158, 2.175], "ICOHP_eV": [-4.25, -4.19], "ICOBI": [0.509, 0.504]}}, {"atoms": "1 Hf, bonded to 6 F of the added atoms", "rise_Å": 0.36, "Bader_charge_e": [2.65, 2.88], "change_of_Löwdin_charge_e": 0.24, "back_bonds_an_atom": {"before": 5.0, "kept": 1.0, "broken": 1.0, "lost_in_the_exchange": 3.0}, "kept_back_bonds": {"to": "O", "length_Å": [2.198, 2.239], "ICOHP_eV": [-3.77, -3.6], "ICOBI": [0.441, 0.422]}}], "broken_back_bonds_in_the_cell": 1}, "levels_eV": {"about": "The edges are the highest filled and lowest empty levels on the mesh, from the vacuum over the top face. The whole slab's are often states of its untreated back, so the upper half's take only levels with a third or more of their weight above about the starting slab's middle, and can jump by 1 eV or more as a level crosses that share. They are a thin slab's, which may be surface states, and aren't the bulk's ionisation energy or electron affinity.", "edges": {"r²SCAN+rVV10": {"before": {"whole_slab": [-7.71, -3.46], "upper_half": [-8.09, -3.24]}, "after": {"whole_slab": [-8.99, -4.74], "upper_half": [-9.65, -4.49]}}, "HSE06": {"before": {"whole_slab": [-8.45, -3.1], "upper_half": [-8.83, -2.92]}, "after": {"whole_slab": [-9.84, -4.49], "upper_half": [-10.52, -4.18]}}}, "rise_of_the_vacuum_level_over_the_held_atoms'_potential": {"r²SCAN+rVV10": 1.28, "RPBE": 1.25, "rev-vdW-DF2": 1.21, "HSE06": 1.39}}, "other_structures": {"others_that_r²SCAN+rVV10_relaxed_to_within_0.01_to_0.2_eV_a_cell": 2}, "structure": {"about": "Relaxed in r²SCAN+rVV10, in Cartesian Å, and without its 52 deepest atoms.", "cell": [[10.179, 0.0, 0.0], [0.0, 10.368, 0.0], [0.0, 0.0, 29.0]], "added": ["F 4.83 0.65 13.04", "F 4.50 5.87 12.94", "F 9.66 5.99 12.93", "F 9.61 0.76 12.92", "F 2.69 8.99 12.19", "F 7.89 3.87 12.12", "F 7.76 9.06 12.09", "F 2.78 3.74 12.07", "F 5.16 8.55 12.00", "F 7.31 1.36 11.94", "F 2.21 6.44 11.90", "F 7.34 6.49 11.90", "F 2.51 1.14 11.77", "F 0.30 9.26 11.42", "F 5.46 4.10 11.41", "F 0.38 4.10 11.36", "F 4.91 1.80 10.52", "F 5.97 10.08 10.44"], "others": ["Hf 4.15 10.26 11.47", "Hf 9.01 5.47 11.24", "Hf 8.93 0.23 11.23", "Hf 3.86 5.40 11.22", "Hf 6.87 2.86 10.64", "Hf 6.69 7.99 10.62", "Hf 1.69 7.98 10.62", "Hf 1.75 2.70 10.60", "O 0.04 1.57 10.35", "O 0.02 6.81 10.33", "O 5.08 6.70 10.28", "O 3.28 9.12 9.74", "O 8.33 3.96 9.70", "O 8.32 9.12 9.69", "O 3.24 3.96 9.66", "O 7.83 1.34 9.47", "O 7.83 6.48 9.45", "O 2.69 6.49 9.42", "O 2.73 1.39 9.27", "O 5.97 3.49 8.89", "O 0.89 8.75 8.87", "O 0.87 3.53 8.87", "O 6.05 8.48 8.68", "Hf 9.37 7.58 8.49", "Hf 9.42 2.35 8.48", "Hf 4.30 7.49 8.44", "Hf 4.26 2.43 8.40", "Hf 7.15 10.12 8.13", "Hf 2.13 10.15 8.07", "Hf 7.19 4.96 8.07", "Hf 2.07 4.97 8.07", "O 5.47 0.91 7.79", "O 0.42 6.14 7.69", "O 5.47 6.02 7.68", "O 0.44 0.94 7.68"]}, "run_times": ["r²SCAN+rVV10 relaxation of the starting surface in our DFT code, with other functionals' single points, 2 runs (96 atoms): 621 to 896 s each on 16 vCPUs (AMD EPYC).", "r²SCAN+rVV10 relaxations of a gas in our DFT code, with other functionals' single points, 5 runs (2 to 5 atoms): 143 to 1,851 s each on 8 vCPUs (AMD EPYC).", "relaxations with the treatment undone, on the learned potential PET-MAD-S (1.6): 146 s on 16 vCPUs (Intel Xeon).", "HSE06 single points in our DFT code, from r²SCAN+rVV10's states, 2 runs (96 to 105 atoms): 2,019 to 3,467 s each on 32 vCPUs (AMD EPYC 9755, Intel Xeon).", "basin hopping on the learned potentials PET-MAD-XS and PET-MAD-S (1.6), 3 runs (105 atoms): 4,004 to 4,715 s each on 16 vCPUs (AMD EPYC).", "random changes to structures, with no calculation: 10 s on 4 vCPUs (AMD EPYC).", "relaxations with a learned potential, and not DFT, 3 runs (105 atoms): 1 to 20 s each on one shared H100.", "r²SCAN+rVV10 relaxations of a coverage's candidates in our DFT code, with other functionals' single points (105 atoms): 3,253 s on 16 vCPUs (AMD EPYC).", "r²SCAN+rVV10 relaxations of the surfaces that products leave behind, in our DFT code, with other functionals' single points (100 atoms): 791 s on 16 vCPUs (AMD EPYC)."]}